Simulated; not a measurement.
{"formula": "ZrTiCS", "space_group": "P6_3mc", "property": "relaxed structure and formation energy", "method": {"name": "r²SCAN", "program": "dft", "known_error": "On compounds other than oxides and halides in our tests, it missed measured formation enthalpies by 0.06 eV per atom and volumes by 1.6% on average. Its competing phases and elements may have used any of our builds. Put on one zero, their energies agreed within 0.13 meV per atom in nine of ten, but about one magnetic run in fifty ended in another state."}, "notes": ["A learned potential took the relaxation's first steps, and DFT finished it. No distortion of lower symmetry was looked for, except any that an order of spins or orbitals brings, so the crystal may be unstable against one.", "The hull is built from a list of measured and predicted phases of these elements, in the same method. Most of those were relaxed by a learned potential and then loosely by DFT, which in a few left the potential's cell as it was.", "In our tests the cohesive energies of 22 transition metals missed by 0.4 eV per atom on average, and a compound carries its elements' errors in proportion.", "The states at the Fermi level are averaged over about 0.1 eV.", "Our list of phases has no other structure of this formula, so none was compared."], "values": {"formation_energy_eV_per_atom": -1.456, "energy_above_hull_meV_per_atom": 33, "cohesive_energy_eV_per_atom": 6.69, "band_gap_eV": 0.0, "states_at_fermi_level_per_eV_per_atom": 0.22, "unenhanced_sommerfeld_coefficient_mJ_per_K2_per_mol_of_atoms": 0.52, "density_g_per_cm3": 5.43, "volume_Å3_per_atom": 14.0, "magnetic_order": "none", "dimensions_of_bonding": 3, "is_polar": true, "nearest_neighbours_Å": {"Ti–C": 2.19, "Zr–C": 2.3, "Ti–S": 2.54}, "neighbours": {"Zr": "3 C at 2.30 Å, 3 S at 2.66 Å, 4 Ti (3 at 3.02 and 1 at 3.52 Å) and 6 Zr at 3.32 Å [ZrC₃S₃ octahedron, angles 77 to 95°]", "Ti": "3 C at 2.19 Å, 3 S at 2.54 Å, 4 Zr (3 at 3.02 and 1 at 3.52 Å) and 6 Ti at 3.32 Å [TiC₃S₃ octahedron, angles 82 to 99°]", "C": "3 Ti at 2.19 Å and 3 Zr at 2.30 Å", "S": "3 Ti at 2.54 Å and 3 Zr at 2.66 Å"}, "lowest_mixture_of_other_formulas": [{"formula": "Ti2CS", "space_group": "P6_3/mmc", "share_of_atoms": 0.5, "formation_energy_eV_per_atom": -1.427, "structure_is_from": "the Materials Project"}, {"formula": "Zr2CS", "space_group": "P6_3/mmc", "share_of_atoms": 0.5, "formation_energy_eV_per_atom": -1.552, "structure_is_from": "the Materials Project"}], "energy_above_that_mixture_meV_per_atom": 33}, "structure": {"cell": {"a": 3.323, "c": 11.706}, "sites": [["Zr", "2b", "1/3", "2/3", 0], ["Ti", "2b", "1/3", "2/3", 0.3005], ["C", "2a", 0, 0, 0.3911], ["S", "2b", "1/3", "2/3", 0.6577]], "relaxed_in": "r²SCAN", "before_relaxation": {"source": "a calculated one from the Open Quantum Materials Database", "space_group": "P6_3mc", "cell": {"a": 3.325, "c": 11.737}, "sites": [["Zr", "2b", "1/3", "2/3", 0], ["Ti", "2b", "1/3", "2/3", 0.3], ["C", "2a", 0, 0, 0.3905], ["S", "2b", "1/3", "2/3", 0.6578]]}}, "notes_on_the_results": {"notes": ["Through its 3 C and 3 S, Zr shares a face with 1 Ti, edges with 6 Zr and 3 Ti, and corners with 9 Ti. Through its 3 C and 3 S, Ti shares a face with 1 Zr, edges with 3 Zr and 6 Ti, and corners with 9 Zr.", "The formation energy is relative to ω-Zr (lower in r²SCAN than its usual form), ω-Ti (lower in r²SCAN than its usual form), graphite and orthorhombic S₈.", "No lower state came from starting with parallel spins.", "Its electrons could fill whole bands, but these overlap the next by at least 0.89 eV."]}, "run_times": {"relaxation_and_ground_state": ["The learned potential PET-MAD, first guess at the structure, which DFT may not use (8 atoms): 15 s on 4 vCPUs (AMD EPYC).", "r²SCAN single point, 5 runs (8 atoms): from 8 s (363 k-points, light settings) to 12 s (363 k-points, spin-polarised, light settings) on 4 vCPUs (AMD EPYC), summing to 51 s.", "r²SCAN relaxation (8 atoms, 484 k-points, 5 steps): 20 s on 4 vCPUs (AMD EPYC).", "r²SCAN single point with band energies (8 atoms, 576 k-points, bands at 184 k-points): 22 s on 4 vCPUs (AMD EPYC).", "Together these used 7.2 vCPU-minutes."]}}